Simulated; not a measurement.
{"formula": "ZnBe3Te4", "space_group": "P-43m", "property": "point defect", "of": {"defect": "Te vacancy"}, "method": {"name": "r²SCAN supercell at one k-point, searched from several starting structures in PBEsol, corrected for its size, and set against HSE06's band edges", "program": "VASP 6.6.1, with our DFT code for the band edges and the permittivity, and pydefect 0.10.1 for the correction", "known_error": "Seven anion vacancies' levels were 0.6 eV from measured ones on average; formation energies were 0.5 eV off for Schottky and Frenkel pairs, nearly all in halides, and a like calculation of neutral oxygen vacancies was 0.8 eV off."}, "notes": ["The remaining notes are on the crystal's structure and ground state.", "The gap in r²SCAN is typically 20 to 30% too narrow, by our tests.", "With spin–orbit coupling a gap in r²SCAN is usually too narrow, so it needn't be nearer the real one than the gap without."], "caution": "Some of these results are doubtful; see the notes after them.", "values": {"host_band_gap_eV": 2.71, "stable_charges": [2, 0, -1, -2], "further_charges_may_be_stable": true, "transition_levels": [{"charges": "+2/0", "above_valence_band_eV": 0.95, "below_conduction_band_eV": 1.76}, {"charges": "0/-1", "above_valence_band_eV": 1.71, "below_conduction_band_eV": 1.0}, {"charges": "-1/-2", "above_valence_band_eV": 2.24, "below_conduction_band_eV": 0.47}], "formation_energy_with_fermi_level_at_valence_band_top_eV": {"+2": 1.06, "+1": 2.26, "0": 2.96, "-1": 4.67, "-2": 6.91, "-3": 9.73, "-4": 12.86}, "formation_energy_with_fermi_level_in_mid_gap_eV": 2.96, "growth_for_these_energies": {"favours_the_defect": "most", "chemical_potentials_from_elements_at_0_K_eV": {"Te": -0.93}, "in_equilibrium_with": ["the phases into which the crystal would decompose, in its place", "elemental Be", "solid BeTe from the Materials Project"]}, "opposite_growth": {"chemical_potentials_from_elements_at_0_K_eV": {"Te": 0.0}, "in_equilibrium_with": ["the phases into which the crystal would decompose, in its place", "elemental Te"], "adds_to_formation_energy_eV": 0.93}, "unpaired_electrons": {"+2": 0, "0": 0, "-1": 1, "-2": 0}, "capture_of_a_carrier": {"charge_before": 2, "captures": "electron", "zero_phonon_line_eV": 1.51, "relaxation_energy_eV": 0.44, "mean_phonon_energy_meV": 16, "huang_rhys_factor": 28.1, "classical_barrier_to_nonradiative_capture_eV": 0.65, "emission_peak_if_radiative_eV": 1.07, "emission_width_at_300_K_eV": 0.36}}, "structure": {"cell": {"a": 5.777}, "sites": [["Zn", "1a", 0, 0, 0], ["Be", "3c", 0, 0.5, 0.5], ["Te", "4e", 0.2595, 0.2595, 0.2595]], "relaxed_in": "r²SCAN", "starting_structure": "a calculated one, made by putting other elements into a structure from the Materials Project or the Crystallography Open Database and relaxing it with the learned potential PET-OMat"}, "ground_state": {"method": "r²SCAN", "program": "our DFT code", "energy_above_hull_meV_per_atom": 17, "magnetic_order": "none"}, "notes_on_the_results": {"notes": ["Charges from +2 to −4 were calculated, in a supercell of 48 atoms whose images lie 10.0 Å apart. There, at one mean-value k-point, away from Γ, VASP relaxed 22 defect structures with PBEsol, and then, with r²SCAN, the best at each charge that the defect held. A relaxation stops, often at its first step in the second functional, once it is predicted to gain under 4 meV more in the first or 8 meV in the second, and that gain is counted. One that runs out of steps may have up to 50 meV left. The size correction (after Kumagai and Oba) uses a static permittivity of 8.8.", "Aligned by the mean electrostatic potential, HSE06's valence-band top lies 0.28 eV below r²SCAN's, and its conduction-band bottom 0.18 eV above r²SCAN's, whose gap is 2.26 eV with the supercell's settings. These values leave out spin–orbit coupling, which narrows the ground state's gap by 0.28 eV. Unless it is said below, a deep level stays put while those edges move, so its depth changes by that edge's shift.", "The level (+2/0) takes more than one electron at once (negative U), and there the charge +1 lies 0.25 eV higher.", "At a charge of +2, its 3 nearest Be (at first 2.47 Å away) move about 0.6 Å outwards, and its nearest Zn (at first 2.60 Å away) moves about 0.45 Å outwards. At a charge of 0, one Zn atom nearby moves 1.4 Å towards the site, and then has 1 Be at 2.38 Å and 2 Te at 2.88 Å. At a charge of −1, with one unpaired electron and 76% of the atoms' spin on two Be and one Zn, one Zn atom nearby moves 2.6 Å, into the empty site, and then has 2 Be at 2.35 Å. At a charge of −2, one Zn atom nearby moves 2.7 Å, into the empty site, and then has 3 Be at 2.21 to 2.40 Å.", "At a charge of −4 it or the atoms near it can rearrange, but the best such structure that was found misses being stable by 0.53 eV where it comes nearest: one Zn atom nearby moves 2.9 Å, into the empty site, and then has 3 Be at 2.21 to 2.44 Å.", "These energies put the crystal 17 meV per atom above its competing phases of other formulas, which is within the functional's error, so it is taken as level with them, which narrows the chemical potentials' range or fixes them.", "At a charge of +2 the defect can capture an electron from the conduction-band bottom, which frees 1.51 eV. The atoms then move, by 7.0 amu^½ Å in mass-weighted distance, and give 0.44 eV to phonons, so the emission peaks at 1.07 eV. Of that relaxation, 0.03 eV is the correction for the cell's size, mostly for the ions' polarisation beyond it. The motion and its forces are only those within the cell. By the forces that set off that motion, the phonons' mean energy is 16 meV, and so the Huang–Rhys factor is 28. That makes the band 0.20 eV wide at half its height in the cold, and 0.36 eV at 300 K. The two states' parabolas cross 0.65 eV up, which is the classical barrier to capture without light. Any error in HSE06's gap passes into these energies. This capture is at the level (+2/+1), 1.20 eV above the valence-band top and 1.51 eV below the conduction-band bottom. That isn't among the levels above, since the state at a charge of +1 misses being stable by 0.25 eV where it comes nearest. In that state, with one unpaired electron and 42% of the atoms' spin on one Zn, its 3 nearest Be (at first 2.47 Å away) move about 0.4 Å outwards, and its nearest Zn (at first 2.60 Å away) moves about 0.35 Å inwards. Stiff modes rule the phonons' mean energy, so the Huang–Rhys factor is a lower bound. In our tests in GaN, this method's emission peaks were 0.15 to 0.9 eV too low.", "With the Fermi level at the conduction-band bottom, Zn on Te's site and a distant vacancy of Zn together cost 1.0 eV less, so there this vacancy may turn into such a pair.", "The size correction reaches 4.1 eV, so the energy at a charge of −3 and −4 is less sure. At a charge of −2 it has in effect become Zn on Te's site beside a vacancy of Zn. No barrier to that change was calculated, so a plain vacancy may persist, with other levels. Only the nearest neighbours are listed, so longer bonds may be left out. HSE06 often makes so wide a gap too narrow, by a few tenths of an eV or, in the widest, by over 2 eV, so levels may lie further from one edge or both than is given, and one just inside the true gap may be missed. The edges' error also passes into the formation energies of charged states, and of those with a shallow or localised carrier."]}, "run_times": {"this_property": ["Our DFT code, r²SCAN single point (8 atoms, 54 k-points): 6 s on 4 vCPUs (AMD EPYC).", "Our DFT code, HSE06 single point (8 atoms, 54 k-points): 15 s on 16 vCPUs (AMD EPYC).", "Our DFT code, r²SCAN single point with band energies (8 atoms, 5×5×5 k-mesh, bands at 4 k-points): 8 s on 4 vCPUs (AMD EPYC).", "Our DFT code, r²SCAN DFPT Γ-point phonons, permittivity and Born charges with their ground state (8 atoms, 5×5×5 k-mesh, further k-points of its own for the field's response): 18 s on 16 vCPUs (AMD EPYC).", "pydefect, finite-size charge corrections, 26 runs: 2 to 3 s each on 4 vCPUs, summing to 65 s.", "Its runs, timed or not, include those on the perfect crystal, and any on an element, but not those behind its hull of competing phases."]}}